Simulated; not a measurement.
{"material": "amorphous Ta₅₄Lu₃₅Al₁₁ oxide", "family": "amorphous high-κ oxides", "design": {"base": "Ta", "second": "Lu", "second_percent": 35, "third": "Al", "third_percent": 11, "fourth": null, "fourth_percent": 0, "nitrogen": 0}, "nominal_atomic_percent": {"Al": 3.62, "Lu": 11.51, "O": 67.11, "Ta": 17.76}, "method": "One cell of this glass, which learned potentials quenched from the melt and DFT then relaxed. One cell's values scatter about the glass's. Springs kept the hot anions from pairing. So fast a quench leaves more disorder than a real glass has, and the composition may really crystallise or unmix. VASP then calculated the cells in r²SCAN+rVV10 at one k-point, without spin. A learned potential proposes how the ions follow a strain or a field, and directions in which it slides are pinned. That can leave one cell's modulus a fifth too high. The moduli are Voigt's averages, an upper bound. Neighbours are counted within 1.32 times the cation's usual distance to its three nearest anions, and their means are over the cations. The mean bond length averages each kind of bond's median. The formation energy is from the elements' crystals and molecules, with no correction. The electrons' responses are plain r²SCAN's. The spectrum is of independent electrons on a finer mesh, with the empty bands raised by HSE06's shift. Tauc's line is fitted where α is 30,000 to 200,000 per cm, and no gap is given where it ends well below the cells' lowest transitions. The index is at 633 nm, from ε∞ in a finite field, with that spectrum's dispersion.", "check_against_measurements": {"summary": "Against measurements on dense films and bulk glasses of oxides and oxynitrides, this method's mean error, and its root-mean-square error in a change, were: density 1% low and 5% (45 cases); Young's modulus 18% low and 21% (29 cases); index 1% high and 3% (34 cases); dielectric constant κ 3% low and 37% (76 cases); Tauc gap 13% low and 23% (31 cases, and 1 with no value). Over amorphous materials of all sorts, they were 1% high and 2% for 50 bond lengths, and 1% high and 13% for 53 coordination numbers. No formation energy or thermal conductivity was compared.", "properties": {"density": {"bar": "met", "least_change_taken_as_resolved": "12%"}, "Young's modulus": {"bar": "missed, with an error in a change of 21% (23% among films), against a bar of 11% and 64% for predicting no change", "least_change_taken_as_resolved": "26%"}, "refractive index": {"bar": "missed, with an error in a change of 4.1% among films, against a bar of 3.5% and 19% for predicting no change", "least_change_taken_as_resolved": "7%"}, "dielectric constant κ": {"bar": "missed, with an error in a change of 37% (45% among films), against a bar of 15% and 90% for predicting no change", "least_change_taken_as_resolved": "57%"}, "Tauc gap": {"bar": "missed, with an error in a change of 23%, against a bar of 9% and 39% for predicting no change", "least_change_taken_as_resolved": "26%"}, "mean bond length": {"bar": "missed, with an error in a change of 2.7% among films, against a bar of 2% and 22% for predicting no change", "least_change_taken_as_resolved": "4%"}, "mean coordination number": {"bar": "missed, with an error in a change of 13% (15% among films), against a bar of 10% and 69% for predicting no change", "least_change_taken_as_resolved": "17%"}}}, "atoms_in_the_cell": {"Al": 3, "Lu": 11, "O": 66, "Ta": 18}, "density_g_per_cm3": 8.304, "youngs_modulus_gpa": 108.631, "mean_coordination": 5.938, "mean_bond_length_angstrom": 2.077, "formation_energy_ev_per_atom": -3.304, "bulk_modulus_gpa": 79.241, "shear_modulus_gpa": 42.717, "failures": [], "structure_from_the_learned_potential": {"cubic_cell_side_angstrom": 10.924, "positions_angstrom": {"Al": [[8.38, 1.646, 8.438], [0.429, 10.651, 4.469], [6.223, 7.064, 5.111]], "Lu": [[8.697, 1.261, 5.315], [4.069, 9.531, 1.843], [3.812, 6.176, 6.629], [7.353, 3.311, 2.322], [1.188, 4.155, 10.774], [5.675, 0.379, 7.665], [9.725, 5.298, 4.828], [0.282, 8.98, 7.161], [3.78, 3.585, 8.784], [4.709, 1.968, 4.571], [2.084, 6.833, 3.165]], "O": [[10.824, 9.392, 3.224], [3.468, 3.999, 6.591], [7.671, 7.99, 5.214], [1.999, 8.514, 1.67], [3.38, 4.052, 10.889], [1.606, 2.897, 1.595], [9.696, 2.2, 7.007], [7.516, 5.983, 0.839], [6.053, 6.568, 3.421], [8.282, 10.444, 3.822], [6.343, 6.725, 9.579], [5.088, 7.747, 0.979], [10.318, 7.483, 5.318], [8.696, 5.531, 6.803], [5.974, 5.545, 5.987], [1.689, 10.07, 5.505], [7.658, 0.739, 7.045], [3.571, 10.585, 8.38], [0.304, 6.932, 8.22], [0.756, 0.126, 7.964], [3.338, 8.681, 3.853], [8.592, 5.003, 2.969], [7.764, 3.396, 8.37], [4.811, 0.302, 3.098], [4.893, 7.927, 5.832], [2.786, 2.894, 3.993], [9.457, 9.015, 8.619], [5.189, 10.34, 0.028], [9.914, 7.405, 0.194], [5.743, 2.625, 6.391], [2.289, 10.708, 0.406], [9.985, 10.048, 5.608], [1.306, 9.053, 9.348], [8.126, 3.561, 5.273], [9.867, 1.572, 9.428], [0.289, 4.848, 6.373], [6.23, 9.203, 2.615], [2.553, 8.105, 6.959], [7.423, 8.788, 0.042], [4.872, 1.816, 9.164], [1.239, 0.492, 2.787], [2.441, 5.79, 5.033], [6.869, 1.661, 4.029], [7.115, 1.143, 1.394], [10.765, 1.375, 4.557], [1.511, 6.298, 10.766], [5.675, 4.598, 8.509], [0.361, 3.946, 4.003], [6.762, 3.506, 0.136], [7.212, 0.867, 9.564], [3.099, 5.294, 2.263], [1.923, 1.947, 9.397], [6.028, 9.311, 8.382], [5.199, 3.46, 2.904], [4.405, 1.947, 0.958], [8.885, 5.436, 9.427], [1.428, 2.466, 6.583], [9.482, 2.371, 2.392], [2.876, 5.698, 8.489], [10.275, 4.551, 0.807], [8.561, 7.802, 2.634], [4.495, 10.877, 5.81], [10.304, 10.206, 0.433], [0.0, 6.393, 2.869], [0.263, 3.961, 8.822], [3.772, 8.037, 9.71]], "Ta": [[2.133, 10.871, 9.366], [3.453, 9.283, 5.645], [0.247, 2.017, 8.134], [1.923, 3.896, 5.469], [7.095, 4.896, 9.8], [0.269, 2.388, 2.957], [10.191, 5.398, 7.961], [3.542, 3.533, 1.854], [9.186, 8.657, 4.384], [6.718, 0.114, 2.895], [0.871, 9.984, 1.581], [5.756, 1.244, 10.761], [6.951, 4.017, 6.666], [5.642, 8.427, 9.906], [9.217, 8.939, 10.4], [2.1, 7.216, 9.329], [6.704, 7.389, 1.926], [9.582, 6.007, 1.635]]}}, "structure_relaxed_by_dft": {"cubic_cell_side_angstrom": 10.811, "positions_angstrom": {"Al": [[8.391, 1.578, 8.484], [0.517, 10.675, 4.398], [6.226, 6.867, 4.908]], "Lu": [[8.699, 1.237, 5.294], [3.903, 9.462, 1.761], [3.928, 6.044, 6.545], [7.279, 3.18, 2.379], [1.338, 4.441, 10.809], [5.718, 0.345, 7.492], [9.424, 5.38, 4.889], [0.246, 8.952, 7.052], [3.602, 3.359, 8.417], [4.53, 2.097, 4.633], [1.871, 6.742, 3.157]], "O": [[10.626, 9.455, 3.14], [3.681, 3.899, 6.093], [7.9, 7.278, 4.905], [1.834, 8.447, 1.716], [3.529, 4.017, 10.653], [1.648, 2.796, 1.476], [9.749, 2.181, 7.038], [7.368, 5.866, 0.827], [5.781, 6.471, 3.256], [7.932, 10.081, 4.079], [6.359, 6.6, 9.418], [4.871, 7.673, 0.791], [10.333, 7.559, 5.488], [8.47, 5.439, 6.959], [5.971, 5.374, 5.804], [1.774, 10.056, 5.427], [7.758, 0.697, 7.063], [3.6, 10.403, 8.027], [0.223, 6.884, 8.15], [0.814, 0.203, 7.911], [3.266, 8.491, 3.815], [8.394, 4.966, 2.972], [7.676, 3.271, 8.392], [4.599, 0.362, 3.093], [4.989, 7.818, 5.712], [2.472, 2.748, 4.021], [9.342, 9.024, 8.504], [5.045, 10.174, 10.655], [9.76, 7.366, 0.142], [5.745, 2.45, 6.426], [2.314, 10.554, 0.371], [9.946, 10.054, 5.462], [1.378, 8.98, 9.179], [8.123, 3.5, 5.295], [9.828, 1.647, 9.549], [0.139, 4.725, 6.378], [5.949, 9.09, 2.568], [2.544, 7.948, 6.831], [7.249, 8.68, 0.044], [4.911, 1.748, 9.028], [1.252, 0.549, 2.753], [2.351, 5.761, 5.044], [6.776, 1.681, 4.069], [6.968, 0.97, 1.498], [0.009, 1.553, 4.61], [1.659, 6.504, 10.613], [5.588, 4.522, 8.319], [0.355, 4.172, 3.922], [6.622, 3.352, 0.192], [7.283, 0.716, 9.593], [2.709, 5.134, 2.098], [2.068, 1.864, 9.391], [6.168, 9.165, 8.151], [5.055, 3.439, 2.885], [4.303, 1.791, 0.923], [8.815, 5.218, 9.55], [1.749, 2.766, 6.983], [9.423, 2.356, 2.448], [2.716, 5.451, 8.241], [10.449, 4.749, 1.18], [8.294, 7.858, 2.403], [4.619, 10.713, 5.632], [10.114, 10.195, 0.395], [10.401, 6.77, 3.126], [0.308, 3.998, 8.959], [3.858, 7.817, 9.175]], "Ta": [[2.269, 10.732, 9.192], [3.479, 9.154, 5.575], [0.317, 2.07, 8.262], [1.812, 3.932, 5.444], [6.983, 4.758, 9.736], [0.366, 2.529, 2.951], [10.043, 5.313, 8.01], [3.548, 3.441, 1.663], [9.24, 8.507, 4.235], [6.477, 0.067, 3.059], [0.819, 9.987, 1.495], [5.743, 1.164, 10.636], [6.888, 3.92, 6.671], [5.623, 8.318, 9.65], [9.037, 8.92, 10.276], [2.107, 7.143, 8.986], [6.46, 7.351, 1.796], [9.293, 6.08, 1.669]]}}, "run_times": ["melt and quench on the learned potential PET-MAD-S 1.6 (with VASP's single points, to correct its pressure), 6 runs (98 to 103 atoms): 8,822 to 11,092 s each on 4 vCPUs (AMD EPYC, Intel Xeon).", "r²SCAN+rVV10 relaxation in VASP, 6 runs (98 to 103 atoms): 1,680 to 8,669 s each on 16 vCPUs (AMD EPYC).", "r²SCAN response to a field in VASP, 4 runs (98 to 103 atoms): 2,398 to 3,427 s each on 16 vCPUs (AMD EPYC).", "r²SCAN+rVV10 force constants in VASP, 4 runs (98 to 103 atoms): 662 to 852 s each on 16 vCPUs (AMD EPYC, Intel Xeon).", "r²SCAN+rVV10 elastic constants in VASP, 6 runs (98 to 103 atoms): 1,209 to 1,712 s each on 16 vCPUs (AMD EPYC, Intel Xeon).", "HSE06 levels in VASP, 4 runs (98 to 103 atoms): 411 to 1,072 s each on 16 vCPUs (AMD EPYC).", "r²SCAN optical spectrum in VASP, 4 runs (98 to 103 atoms): 854 to 1,341 s each on 16 vCPUs (AMD EPYC)."]}